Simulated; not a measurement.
{"formula": "SrZn(OH)4·H2O", "space_group": "P-1", "property": "relaxed structure and formation energy", "method": {"name": "r²SCAN", "program": "dft", "known_error": "On oxides and halides in our tests, it missed measured formation enthalpies by 0.07 eV per atom and volumes by 1% on average. Its competing phases and elements may have used any of our builds. Put on one zero, their energies agreed within 0.13 meV per atom in nine of ten, but about one magnetic run in fifty ended in another state."}, "notes": ["A learned potential took the relaxation's first steps, and DFT finished it. No distortion of lower symmetry was looked for, except any that an order of spins or orbitals brings, so the crystal may be unstable against one.", "The hull is built from a list of measured and predicted phases of these elements, in the same method. Most of those were relaxed by a learned potential and then loosely by DFT, which in a few left the potential's cell as it was.", "The formation energy leaves out zero-point energy, which matters with so much hydrogen.", "A label such as O1 counts that element's sites, in the structure's order.", "The formation energy is relative to fcc Sr (ferromagnetic in r²SCAN, unlike the real metal; the moments lower that metal by about 8 meV per Sr atom), hcp Zn, O₂ molecules and H₂ molecules.", "Our list of phases has no other structure of this formula, so none was compared.", "The gap in r²SCAN is typically 20 to 30% too narrow, by our tests."], "values": {"formation_energy_eV_per_atom": -1.507, "energy_above_hull_meV_per_atom": 0, "cohesive_energy_eV_per_atom": 3.93, "band_gap_eV": 4.21, "gap_is_direct": false, "least_direct_gap_eV": 4.22, "density_g_per_cm3": 3.06, "volume_Å3_per_atom": 9.97, "magnetic_order": "none", "dimensions_of_bonding": 3, "is_polar": false, "nearest_neighbours_Å": {"O–H": 0.96, "Zn–O": 1.93, "Sr–O": 2.53}, "neighbours": {"Sr": "7 O at 2.53 to 2.66 Å", "Zn": "4 O at 1.93 to 1.99 Å [ZnO₄ tetrahedron, angles 93 to 119°]", "O1 and O5": "1 H at 0.96 to 0.97 Å, 1 Zn at 1.95 to 1.96 Å and 1 Sr at 2.56 Å", "O2": "2 H at 1.00 and 1.01 Å (107° apart) and 1 Sr at 2.66 Å", "O3 and O4": "1 H at 0.96 to 0.97 Å, 1 Zn at 1.93 to 1.99 Å and 2 Sr at 2.53 to 2.63 Å", "H1 and H4": "1 O at 1.00 to 1.01 Å, facing 1 O at 1.62 to 1.67 Å (O–H···O 174 to 178°)", "H2": "1 O at 0.97 Å, facing 1 O at 2.29 Å (O–H···O 126°)", "H3 and H6": "1 O at 0.96 to 0.97 Å, facing 1 O at 2.04 to 2.07 Å (O–H···O 152 to 176°)", "H5": "1 O at 0.96 Å, facing 1 O at 2.61 Å (O–H···O 148°)"}, "shortest_distances_of_other_pairs_Å": {"Sr–Zn": 3.48}, "lowest_mixture_of_other_formulas": [{"formula": "Sr(OH)2·H2O", "space_group": "Pmc2_1", "share_of_atoms": 0.527, "formation_energy_eV_per_atom": -1.638, "structure_is_from": "the Materials Project"}, {"formula": "Sr(OH)2·8H2O", "space_group": "P4/ncc", "share_of_atoms": 0.319, "formation_energy_eV_per_atom": -1.22, "structure_is_from": "the Materials Project"}, {"formula": "ZnO", "space_group": "P6_3mc", "share_of_atoms": 0.154, "formation_energy_eV_per_atom": -1.636, "structure_is_from": "the Materials Project"}], "energy_above_that_mixture_meV_per_atom": -2}, "structure": {"cell": {"a": 6.166, "b": 6.324, "c": 7.764, "alpha": 74.98, "beta": 65.69, "gamma": 71.86}, "sites": [["Sr", "2i", 0.058, 0.4071, 0.2523], ["Zn", "2i", 0.4049, 0.7608, 0.23], ["O", "2i", 0.1771, 0.7861, 0.106], ["O", "2i", 0.1829, 0.8961, 0.7098], ["O", "2i", 0.247, 0.3256, 0.9091], ["O", "2i", 0.2805, 0.5144, 0.4307], ["O", "2i", 0.3341, 0.0324, 0.3393], ["H", "2i", 0.0511, 0.017, 0.7782], ["H", "2i", 0.1813, 0.1985, 0.9255], ["H", "2i", 0.236, 0.8129, 0.9682], ["H", "2i", 0.234, 0.9575, 0.5692], ["H", "2i", 0.4194, 0.3987, 0.4448], ["H", "2i", 0.49, 0.0598, 0.3182]], "relaxed_in": "r²SCAN", "before_relaxation": {"source": "a calculated one from the Materials Project", "space_group": "P-1", "cell": {"a": 6.254, "b": 6.362, "c": 7.827, "alpha": 74.55, "beta": 66.58, "gamma": 72.3}, "sites": [["Sr", "2i", 0.0551, 0.4022, 0.2533], ["Zn", "2i", 0.4031, 0.753, 0.2297], ["O", "2i", 0.1651, 0.7886, 0.1103], ["O", "2i", 0.1917, 0.8968, 0.7107], ["O", "2i", 0.253, 0.3254, 0.9097], ["O", "2i", 0.2733, 0.5059, 0.4319], ["O", "2i", 0.3355, 0.0243, 0.3441], ["H", "2i", 0.0646, 0.0217, 0.7736], ["H", "2i", 0.1951, 0.1934, 0.9228], ["H", "2i", 0.2238, 0.8123, 0.9723], ["H", "2i", 0.2463, 0.9516, 0.567], ["H", "2i", 0.405, 0.3876, 0.4539], ["H", "2i", 0.4912, 0.0542, 0.3202]]}}, "notes_on_the_results": {"notes": ["Through its 7 O, Sr shares edges with 2 Sr and 1 Zn, and corners with 4 Zn. Through its 4 O, Zn shares an edge with 1 Sr, and corners with 4 Sr.", "The relaxed crystal is itself among the listed phases, one from the Materials Project, and the Materials Project or the COD lists a sample in its space group.", "No moments survive from a start with parallel spins.", "The band gap is indirect, from the zone-boundary point k = (0, 0, 0.5) to Γ. The least direct gap lies at Γ. Here k is in the reciprocal axes of the conventional cell."]}, "run_times": {"relaxation_and_ground_state": ["The learned potential PET-MAD, first guess at the structure, which DFT may not use (26 atoms): 17 s on 4 vCPUs (AMD EPYC).", "r²SCAN single point, 2 runs (26 atoms): 6 s (45 k-points, spin-polarised) and 9 s (144 k-points) on 16 vCPUs (AMD EPYC).", "r²SCAN relaxation (26 atoms, 45 k-points, 6 steps): 9 s on 16 vCPUs (AMD EPYC).", "r²SCAN single point with band energies, 2 runs (26 atoms, 48 k-points): 7 s (bands at 52 k-points) and 8 s (bands at 179 k-points) on 16 vCPUs (AMD EPYC).", "Together these used 12 vCPU-minutes."]}}